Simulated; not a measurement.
{"formula": "Ce6Mg23Sb", "space_group": "Fm-3m", "property": "Mössbauer parameters", "of": {"nucleus": "121Sb"}, "method": {"name": "r²SCAN", "program": "dft", "known_error": "In our tests its isomer shifts missed 16 measured ones by 0.5 mm/s on average, and its quadrupole couplings missed 83 measured ones of various elements, three of them Sb's, by 10% in the median."}, "notes": ["The parameters are for atoms at rest. Velocities are for the γ ray of 37.13 keV. The coupling is eQVzz, for the ground level's tabulated quadrupole moment Q of −543 mb (Stone, IAEA, INDC(NDS)-0833, 2021).", "The hyperfine field rests on the calculated magnetic order, leaves out its orbital and dipolar parts, and isn't given as a value. At Sb in Pd₂MnSb it was 15% too large (Phys. Rev. C 13, OSTI 7362589).", "The isomer shift is against InSb, from the density at the nucleus by a straight line that is fitted to the measured shifts of 16 sites. In our tests that line put InSb itself at +0.47 mm/s, and not at zero. How well it ranks similar crystals hasn't been tested.", "Spin–orbit coupling is left out, which can move the gradients at and beside Ce and Sb. In our tests it moved some heavy elements' by next to nothing, and Bi's in Bi₂Se₃ by over half.", "The gradients are those of the magnetic state, whose order, uneven filling of the orbitals or slight distortion can give a site a gradient or an asymmetry that the structure's symmetry forbids.", "The remaining notes are on the crystal's structure and ground state.", "r²SCAN leaves the 4f electron of trivalent Ce at the Fermi level, which can make an insulator a metal. A partly filled 4f shell has several states in r²SCAN, and a calculation can end in one that is up to 0.1 eV per atom above the lowest.", "r²SCAN can give a metal moments that are too large, or that the real one lacks, and can choose the wrong order."], "caution": "Some of these results are doubtful; see the notes after them.", "values": {"sites": {"Sb": {"isomer_shift_mm_per_s": 0.88, "quadrupole_coupling_mm_per_s": -0.01, "contact_hyperfine_field_T": null}}}, "structure": {"cell": {"a": 14.627}, "sites": [["Ce", "24e", 0.284, 0, 0], ["Mg", "4a", 0, 0, 0], ["Mg", "24d", 0, 0.25, 0.25], ["Mg", "32f", 0.1232, 0.1232, 0.1232], ["Mg", "32f", 0.3291, 0.3291, 0.3291], ["Sb", "4b", 0.5, 0.5, 0.5]], "relaxed_in": "r²SCAN", "starting_structure": "a measured one from the Crystallography Open Database"}, "ground_state": {"method": "r²SCAN", "program": "dft", "energy_above_hull_meV_per_atom": 0, "magnetic_order": "ferrimagnetic", "kind_of_order_is_decided_in_this_method": false}, "notes_on_the_results": {"notes": ["At Sb, a coarser mesh of k-points changes the quadrupole coupling by 0.01 mm/s.", "So its gradient, in 10²¹ V/m², isn't given as a value: Vzz = +0.015 along ⟨100⟩ (towards a neighbouring Ce) and η = 0.", "At Sb the calculation gives a contact hyperfine field of −1.7 T, counted as positive along the crystal's net spin moment.", "By Löwdin's projections, Sb's valence shell holds 1.55 s and 3.84 p electrons, of which the p orbital along the axis of Vzz holds 1.28 electrons, and the two across it 1.28 each on average. These counts move charge from anions to cations, so they compare only between sites with like neighbours, and to about 0.03 electron. In our tests an imbalance of under 0.2 electron followed the gradient poorly. In a few test crystals an s electron was worth about −19 mm/s of shift, and a p electron +1.", "The structure's symmetry would allow no gradient at Sb, but the magnetic order, or a distortion too slight to be shown, breaks that symmetry.", "The remaining notes are on the crystal's structure and ground state.", "The magnetic order is undecided, since the lowest states are too close to rank with confidence.", "A further run with spin–orbit coupling ended with markedly other moments than the ground state's, which may or may not be the coupling's doing."]}, "run_times": {"this_property": ["r²SCAN single point with electric field gradients, 2 runs (30 atoms, spin-polarised): 91 s (4×4×4 k-mesh) and 1.8 min (5×5×5 k-mesh) on 16 vCPUs (AMD EPYC).", "r²SCAN single point (30 atoms, 5×5×5 k-mesh, spin-polarised): 2.1 min on 16 vCPUs (AMD EPYC).", "Together these used 86 vCPU-minutes."]}}